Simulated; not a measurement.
{"formula": "In3SbS6", "space_group": "P2_1/m", "property": "spin–orbit splittings at the band edges", "method": {"name": "r²SCAN with spin–orbit coupling", "program": "dft", "known_error": "In our tests on 11 semiconductors with no atom heavier than tellurium, r²SCAN's split-off energies were typically 5% under the measured ones (in Carrier and Wei, arXiv:cond-mat/0403409), while its gaps are usually too narrow, and its spin splittings have had only one test against measurement (Sakano et al., arXiv:1205.3005)."}, "notes": ["The bands, and so the gap, were made self-consistent with spin–orbit coupling, with no atom moved.", "The crystal has an inversion, which with time reversal keeps every level twofold, so no band's spins are split.", "Coordinates of k are in the reciprocal axes of the conventional cell.", "The remaining notes are on the crystal's structure and ground state.", "The gap in r²SCAN+rVV10 is typically 20 to 30% too narrow, by our tests."], "structure": {"cell": {"a": 10.661, "b": 3.86, "c": 12.474, "beta": 116.49}, "sites": [["In", "2e", 0.0292, 0.25, 0.1329], ["In", "2e", 0.2212, 0.25, 0.7125], ["In", "2e", 0.6216, 0.25, 0.4696], ["Sb", "2e", 0.4109, 0.25, 0.0915], ["S", "2e", 0.0138, 0.25, 0.7531], ["S", "2e", 0.3505, 0.25, 0.3913], ["S", "2e", 0.475, 0.25, 0.7447], ["S", "2e", 0.6463, 0.25, 0.0896], ["S", "2e", 0.8345, 0.25, 0.4341], ["S", "2e", 0.8371, 0.25, 0.9185]], "relaxed_in": "r²SCAN+rVV10", "starting_structure": "a calculated one from the Alexandria database"}, "values": {"r²SCAN_gap_without_the_coupling_eV": 1.87, "r²SCAN_gap_with_the_coupling_eV": 1.84, "valence_top_at": "near k = (0, 0.04, 0)", "conduction_bottom_at": "near k = (0.27, 0, −0.22)", "valence_spin_splitting_meV": 0, "valence_spin_splitting_coefficient_α_eV_Å": 0, "conduction_spin_splitting_meV": 0, "conduction_spin_splitting_coefficient_α_eV_Å": 0}, "ground_state": {"method": "r²SCAN+rVV10", "program": "dft", "energy_above_hull_meV_per_atom": 32, "magnetic_order": "none"}, "notes_on_the_results": {"notes": ["Without the coupling, neither edge is a threefold level that lies clear of the other bands, so no split-off energy is given."]}, "run_times": {"this_property": ["r²SCAN single point (20 atoms, 18 k-points): 9 s on 4 vCPUs (AMD EPYC).", "r²SCAN single point (20 atoms, 84 k-points): 9 s on 16 vCPUs (AMD EPYC).", "r²SCAN single point with band energies, 4 runs (20 atoms, 18 k-points): from 6 s (bands at 20 k-points) to 13 s (bands at 72 k-points) on 16 vCPUs (AMD EPYC), summing to 39 s.", "r²SCAN+SOC single point with band energies (20 atoms, 18 k-points, with a search for the band edges over many further k-points): 23 s on 16 vCPUs (AMD EPYC).", "Together these used 20 vCPU-minutes."]}}